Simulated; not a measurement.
{"formula": "TlNbO3", "space_group": "R-3", "property": "spin–orbit splittings at the band edges", "method": {"name": "r²SCAN with spin–orbit coupling", "program": "dft", "known_error": "In our tests on 11 semiconductors with no atom heavier than tellurium, r²SCAN's split-off energies were typically 5% under the measured ones (in Carrier and Wei, arXiv:cond-mat/0403409), while its gaps are usually too narrow, and its spin splittings have had only one test against measurement (Sakano et al., arXiv:1205.3005)."}, "notes": ["The bands, and so the gap, were made self-consistent with spin–orbit coupling, with no atom moved.", "The crystal has an inversion, which with time reversal keeps every level twofold, so no band's spins are split.", "Coordinates of k are in the reciprocal axes of the conventional cell.", "The remaining notes are on the crystal's structure and ground state.", "The gap in r²SCAN+rVV10 is typically 20 to 30% too narrow, by our tests.", "With spin–orbit coupling a gap in r²SCAN+rVV10 is usually too narrow, so it needn't be nearer the real one than the gap without."], "values": {"r²SCAN_gap_without_the_coupling_eV": 2.61, "r²SCAN_gap_with_the_coupling_eV": 2.49, "valence_top_at": "Γ", "conduction_bottom_at": "near k = (0.65, −0.33, 0.73)", "valence_spin_splitting_meV": 0, "valence_spin_splitting_coefficient_α_eV_Å": 0, "conduction_spin_splitting_meV": 0, "conduction_spin_splitting_coefficient_α_eV_Å": 0}, "structure": {"cell": {"a": 5.378, "c": 19.835}, "sites": [["Tl", "6c", 0, 0, 0.1294], ["Nb", "6c", 0, 0, 0.3428], ["O", "18f", 0.0044, 0.3987, 0.9435]], "relaxed_in": "r²SCAN+rVV10", "starting_structure": "a calculated one from the Alexandria database"}, "ground_state": {"method": "r²SCAN+rVV10", "program": "dft", "energy_above_hull_meV_per_atom": 18, "magnetic_order": "none"}, "notes_on_the_results": {"notes": ["Without the coupling, neither edge is a threefold level that lies clear of the other bands, so no split-off energy is given.", "The remaining notes are on the crystal's structure and ground state.", "The crystal lies 18 meV per atom above another structure of this formula, one from the Materials Project in space group P1."]}, "run_times": {"this_property": ["r²SCAN single point, 2 runs (10 atoms): 8 s (81 k-points) and 8 s (245 k-points) on 4 vCPUs.", "r²SCAN single point with band energies, 5 runs (10 atoms, 81 k-points): from 5 s (bands at 15 k-points) to 10 s (bands at 69 k-points) on 4 vCPUs, summing to 35 s.", "r²SCAN+SOC single point with band energies (10 atoms, 81 k-points, with a search for the band edges over many further k-points): 9 s on 16 vCPUs (AMD EPYC).", "Together these used 5.8 vCPU-minutes."]}}